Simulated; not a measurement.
{"material": "amorphous C₇₈H₂₂ at 2.332 g/cm³", "nominal_atomic_percent": {"C": 78.0, "H": 22.0}, "how_its_cells_were_made": "Learned potentials (NEPs) cooled 6 melts of about 118 atoms (starting temperature 4000 K) at 35 to 560 K/ps, at the stated density. Of several coolings of each, the amorphous one of lowest energy was annealed by the learned potential PET-MAD. The amorphous ones were 6 from NEP89. VASP, in r²SCAN+rVV10 without spin, then relaxed each glass's atoms at 0 K. Springs hindered gas molecules from forming while it was hot. The density is an input. So fast a quench leaves far more dangling bonds than a real film has, and the composition may really crystallise or unmix.", "cells": 6, "density": {"method": "It's an input.", "g_per_cm3": 2.33}, "pressure": {"method": "The static pressure at that density, in r²SCAN+rVV10 by our DFT code.", "known_error": "It was within 1.5 GPa of VASP's in 19 films. It depends on the quench, and isn't a prediction of a deposited film's stress.", "gpa": 8.3}, "thermal_conductivity": {"method": "Calculated by the harmonic theory of Allen and Feldman, in r²SCAN+rVV10 without spin, by our plane-wave PAW DFT code. That relaxed each cell's atoms again at its volume, to 0.003 eV/Å, and found its force constants by perturbation theory, at 500 eV and the k-point (¼, ¼, ¼). They were interpolated to 4×4×4 wavevectors, with the long-ranged forces of the Born charges. Those forces are left out in cells 1, 2, 3, 4 and 6, where the filled and empty levels at that k-point, which may be a defect's, lie within 0.5 eV, and the levels there are smeared by 0.05 eV. A mode's diffusivity sums its couplings to the others by the heat flux, and we gave that sum's delta function a Gaussian's standard deviation of 2.7 to 2.8 meV, which is four spacings of the lower half of the modes. The modes have Bose–Einstein statistics, and the structure is frozen at every temperature. Anharmonicity, the long free paths of sound waves, any electrons' heat and a film's interfaces are left out.", "known_error": "It failed its check, and can read far too low. For 17 films of silicon nitride, silicon and carbon at room temperature, it gave a median 0.7 of the measured value, and 0.4 to 1.0 for eight in ten. It told them apart no better than one constant does. Hydrogenated silicon came out at a third of the measured value, and a bulk diamond-like carbon at under a tenth. Three carbon films read 0.8 to 1.5 at room temperature, and 0.4 to 0.9 at 100 K.", "numerical_tests": "In tests on ten networks' cells, more k-points moved the value at 300 K by 1% or less, and the Born charges' forces by up to 3%. Twice the atoms raised silicon's by 11%. VASP's force constants, with our own sum, agreed within about 1% in one cell.", "cautions": ["Some of these results are doubtful; see the notes after them."], "at_300_k_w_per_m_k": 1.55, "its_standard_error_over_the_cells": 0.04, "by_cell_at_300_k_w_per_m_k": {"1": 1.52, "2": 1.46, "3": 1.61, "4": 1.52, "5": 1.74, "6": 1.47}, "thermal_diffusivity_at_300_k_mm2_per_s": 0.832, "by_temperature_w_per_m_k": {"100 K": 0.409, "150 K": 0.732, "200 K": 1.04, "250 K": 1.32, "300 K": 1.55, "400 K": 1.91, "500 K": 2.15, "600 K": 2.31}, "notes_on_the_results": {"cautions": ["In every cell, halving or doubling the Gaussian changes the value at 100 K by 21 to 27%."]}}, "minimum_thermal_conductivity": {"method": "Cahill and Pohl's formula, for comparison, with the speeds of sound from Voigt's averages of VASP's r²SCAN+rVV10 elastic constants. For those a learned potential proposed how the ions follow a strain.", "known_error": "For 17 films, the value at 300 K was a median 0.75 of the measured one, and 0.55 to 1.5 for eight in ten. It told them apart no better than one constant does.", "longitudinal_and_transverse_speeds_km_per_s": [12.4, 7.11], "at_300_k_w_per_m_k": 1.9, "at_high_temperature_w_per_m_k": 4.1}, "thermodynamics": {"method": "Our harmonic sums over the same r²SCAN+rVV10 modes of our DFT code, at constant volume.", "known_error": "They weren't checked against measurements. They leave out anharmonicity, expansion, the glass transition and the configurational entropy.", "heat_capacity_j_per_g_k": {"100 K": 0.123, "150 K": 0.269, "200 K": 0.44, "250 K": 0.621, "300 K": 0.802, "400 K": 1.13, "500 K": 1.41, "600 K": 1.62}, "vibrational_entropy_at_300_k_j_per_k_and_mole_of_atoms": 4.55, "zero_point_energy_mev_per_atom": 201.0}, "vibrations": {"method": "Our sums over the same harmonic r²SCAN+rVV10 modes and Allen–Feldman diffusivities of our DFT code, with the cells pooled. A participation ratio is 1 where all atoms share a mode's energy equally.", "known_error": "They weren't checked against measurements. In four cells of various glasses, VASP's wavenumbers agreed within about 5 cm⁻¹ (root mean square). So small a cell describes the lowest band poorly, and overstates a localised mode's participation ratio.", "columns": ["per cent of the modes", "their mean diffusivity in mm²/s", "per cent of the conductivity at 300 K", "their mean participation ratio at Γ", "per cent of the infrared intensity at Γ, by the Born charges of cell 5"], "by_wavenumber_per_cm": {"0 to 200": [2.5, 1.987, 18.7, 0.33, 0.2], "200 to 400": [9.2, 1.052, 31.6, 0.41, 2.3], "400 to 600": [12.6, 0.82, 25.5, 0.45, 6.5], "600 to 800": [14.3, 0.649, 15.5, 0.43, 11.7], "800 to 1000": [12.5, 0.459, 5.9, 0.35, 10.9], "1000 to 1200": [13.1, 0.275, 2.1, 0.31, 11.7], "1200 to 1400": [16.1, 0.13, 0.7, 0.23, 22.9], "1400 to 1600": [9.3, 0.066, 0.1, 0.12, 18.1], "1600 to 1800": [3.1, 0.023, 0.0, 0.05, 7.7], "2800 to 3000": [1.0, 0.001, 0.0, 0.01, 1.7], "3000 to 3200": [4.1, 0.002, 0.0, 0.01, 3.1], "3200 to 3400": [2.1, 0.0, 0.0, 0.01, 2.4], "3400 to 3600": [0.1, 0.0, 0.0, 0.01, 0.0]}}, "run_times": ["r²SCAN+rVV10 relaxation, perturbation theory and Allen–Feldman sums in our DFT code, 5 runs (118 atoms): 375 to 421 s each on 16 vCPUs (AMD EPYC).", "r²SCAN+rVV10 relaxation, perturbation theory with a field and Allen–Feldman sums in our DFT code (119 atoms): 518 s on 16 vCPUs (AMD EPYC)."]}